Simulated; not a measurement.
{"formula": "Nb4SiSe8", "space_group": "R3m", "property": "refractive index and optical absorption", "method": {"name": "r²SCAN by independent particles, moved to HSE06's gap, without excitons, local fields, phonons or spin–orbit coupling", "program": "dft", "known_error": "We have no test on magnets, and in our tests on 54 other crystals with direct gaps over 1.2 eV, it missed the refractive index measured below the gap by 3% on average."}, "notes": ["The onsets share the error of HSE06's gap. In our one test on a magnet of a 4d or 5d metal HSE06's gap was about 2 eV wider than the measured one, and in 44 magnetic insulators of 3d metals it missed by 0.7 eV on average.", "The remaining notes are on the crystal's structure and ground state.", "r²SCAN can choose the wrong magnetic order, or give one to a crystal that really has none."], "caution": "Some of these results are doubtful; see the notes after them.", "structure": {"cell": {"a": 7.468, "c": 17.825}, "sites": [["Nb", "3a", 0, 0, 0], ["Nb", "9b", 0.1397, 0.8603, 0.8764], ["Si", "3a", 0, 0, 0.4119], ["Se", "3a", 0, 0, 0.2792], ["Se", "3a", 0, 0, 0.776], ["Se", "9b", 0.1496, 0.8504, 0.6163], ["Se", "9b", 0.1591, 0.8409, 0.116]], "relaxed_in": "r²SCAN", "starting_structure": "a guess, made by putting other elements into a structure that a learned potential had relaxed, and scaling its cell"}, "values": {"refractive_index_at_long_wavelengths": 3.47, "electronic_permittivity": 12.0, "refractive_index_at_589_nm": 3.29, "refractive_index_at_589_nm_by_polarisation": {"across c": 3.33, "along c": 3.39}, "birefringence_at_long_wavelengths": 0.123, "birefringence_at_589_nm": 0.054, "abbe_number": null, "onset_of_direct_absorption_at_1_per_μm_eV": 1.04, "onset_above_band_gap_eV": 0.2, "onset_of_direct_absorption_at_10_per_μm_eV": 1.61, "direct_absorption_at_589_nm_per_μm": 29, "efficiency_of_an_ideal_solar_cell_0.5_μm_thick_by_direct_absorption_percent": 24.3}, "ground_state": {"method": "r²SCAN", "program": "dft", "energy_above_hull_meV_per_atom": 62, "magnetic_order": "antiferromagnetic"}, "notes_on_the_results": {"notes": ["Every transition is moved up by 0.49 eV, which makes the least direct gap 0.85 eV, as in HSE06. That is also its band gap, to within 0.02 eV.", "The transition across r²SCAN's least direct gap is forbidden or nearly so: its Kane energy 2|p|²/m is under 0.01 eV. The first transition at that point whose mean Kane energy is 1 eV or more lies 1.94 eV higher.", "The polarisations' onsets lie close together: their spread, from where one reaches 1 per μm to where all do, is 0.06 eV.", "Up to 8 eV, the mean ε₂, smoothed by 0.1 eV, has peaks of 6.4 at 2.0 eV, 11 at 3.0 eV and 13 at 5.6 eV.", "Light of 589 nm lies above the direct gap, so the index there is the real part of a complex one, which we haven't tested and which can change fast with the wavelength. The mean index rises by 0.0859 from 656 to 486 nm, for an Abbe number of 25.7, which doesn't count, since the crystal absorbs at or near those wavelengths.", "Sunlight (AM1.5G) offers 52.5 mA/cm² above the band gap of 0.84 eV, of which a film 500 nm thick on a mirror, with no reflection at its front, absorbs 47.8. With only the radiative loss of a perfect absorber with that gap, a film's efficiency would be 24.3%. That is as uncertain as the absorption near the edge.", "The shift exceeds the gap that it corrects, so the strength of the absorption near the edge is uncertain. Where that absorption is strong, the index is uncertain too, even at long wavelengths. In a magnet one shift for all transitions is crude, and those within an ion's own shell, which colour many such crystals, are missing.", "HSE06 can hold up moments and open a false gap in a compound of a 4d or 5d metal that is really a metal, as many ruthenates and molybdates are.", "The remaining notes are on the crystal's structure and ground state.", "The crystal's relaxation began in space group F-43m with 13 atoms in the primitive cell, and didn't keep that symmetry.", "Without a U, the gap in r²SCAN of a compound with moments on an open d shell can be several times too narrow."]}, "run_times": {"this_property": ["HSE06 single point with band energies (26 atoms, 16 k-points, bands at 2 k-points, spin-polarised): 77 s on 32 vCPUs (AMD EPYC).", "PBEsol+U single point (26 atoms, 4 k-points, spin-polarised): 13 s on 4 vCPUs (AMD EPYC).", "HSE06 single point (26 atoms, 16 k-points, spin-polarised): 55 s on 16 vCPUs (AMD EPYC).", "r²SCAN single point with independent-particle optics (26 atoms, 108 k-points, 332 bands, k·p interpolation between the k-points, spin-polarised): 2.2 min on 16 vCPUs (AMD EPYC).", "r²SCAN single point with independent-particle optics (26 atoms, 108 k-points, 1 k-point for the optics, 72 empty bands, spin-polarised): 95 s on 16 vCPUs (AMD EPYC).", "Together these used 2.0 vCPU-hours."]}}